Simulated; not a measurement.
{"formula": "NbI5", "space_group": "P-1", "property": "relaxed structure and ground state", "method": {"name": "r²SCAN", "program": "dft", "spin_orbit_shift_from": {"band gap": "r²SCAN+SOC", "formation energy": "r²SCAN+SOC"}, "in_general": "The crystal is relaxed with density functional theory in a plane-wave PAW code, using r²SCAN, a meta-GGA functional, with spin. DFT starts from a learned potential's guess (PET-MAD or PET-OMat) where that lies near the starting structure, and from the starting structure too where the guess goes far. A few collinear magnetic orders are tried wherever a moment survives, and the relaxation keeps the starting symmetry unless such an order lowers it. All this is at 0 K, for perfectly ordered crystals, without zero-point energy, spin–orbit coupling, a Hubbard U or long-range dispersion forces."}, "structure": {"cell": {"a": 7.26, "b": 7.856, "c": 10.586, "alpha": 109.25, "beta": 91.04, "gamma": 116.15}, "sites": [["Nb", "2i", 0.105, 0.2207, 0.2222], ["I", "2i", 0.0757, 0.8172, 0.5655], ["I", "2i", 0.1232, 0.6189, 0.8499], ["I", "2i", 0.2378, 0.1827, 0.9559], ["I", "2i", 0.3088, 0.0102, 0.2504], ["I", "2i", 0.4482, 0.5802, 0.3314]], "relaxed_in": "r²SCAN", "starting_structure": "a measured one from the Crystallography Open Database", "before_relaxation": {"space_group": "P-1", "cell": {"a": 6.977, "b": 7.591, "c": 10.322, "alpha": 109.07, "beta": 90.93, "gamma": 116.17}, "sites": [["Nb", "2i", 0.1066, 0.2243, 0.2242], ["I", "2i", 0.0781, 0.8134, 0.5585], ["I", "2i", 0.1271, 0.6116, 0.8508], ["I", "2i", 0.2483, 0.1893, 0.9545], ["I", "2i", 0.3154, 0.0051, 0.2512], ["I", "2i", 0.4618, 0.5921, 0.3364]]}}, "values": {"volume_Å3_per_atom": 41.84, "density_g_per_cm3": 4.81, "formation_energy_eV_per_atom": -0.545, "cohesive_energy_eV_per_atom": 2.66, "band_gap_eV": 1.02, "least_direct_gap_eV": 1.13, "formation_energy_with_spin_orbit_eV_per_atom": -0.536, "band_gap_with_spin_orbit_eV": 0.76, "magnetic_order": "none"}, "measured": ["Measured at an unlisted temperature: a = 6.977 Å, b = 7.591 Å, c = 10.322 Å, α = 109.07°, β = 90.93° and γ = 116.17° (Zeitschrift für Naturforschung B 35, 12, 1980; COD 7221145). The relaxed volume is 10.3% larger. In the measured cell, the relaxed fractional coordinates put every atom within 0.10 Å of its measured place."], "notes_on_the_results": {"notes": ["Relaxed NbI₅: space group P-1, 12 atoms in the primitive cell, 41.84 Å³ per atom, 4.81 g/cm³", "Neighbours: Nb has 6 I at 2.66 to 2.96 Å [NbI₆ octahedron, uneven bonds, angles 79 to 103°]. I1 has 1 Nb at 2.66 Å. I2 has 1 Nb at 2.71 Å. I3 has 2 Nb at 2.96 Å (101° apart). I4 has 1 Nb at 2.74 Å. I5 has 1 Nb at 2.66 Å.", "The strongest bonds, judged by their lengths, form separate Nb₂I₁₀ groups, and the shortest contact between those is I–I at 4.09 Å.", "Formation energy: −0.545 eV per atom, from bcc Nb (space group Im-3m) and solid I₂ (space group Cmce).", "Magnetism: no moments survive from a start with parallel spins.", "Band gap (r²SCAN): 1.02 eV, indirect, from a point near k = (0.14, −0.13, 0.02) to a point near k = (0.37, 0.15, −0.39). The least direct gap is 1.13 eV, at a point near k = (0.19, −0.11, 0.02). Here k is in the reciprocal axes of the conventional cell.", "Band gap in r²SCAN, with spin–orbit coupling: 0.76 eV, against 1.02 eV without it. With it the least direct gap is 0.86 eV.", "In r²SCAN the coupling raises the formation energy by 0.009 eV per atom, to −0.536."]}, "run_times": {"this_calculation": ["r²SCAN single point, 2 runs (12 atoms): 10 s (18 k-points) and 30 s (24 k-points, spin-polarised) on 4 vCPUs (AMD EPYC).", "r²SCAN relaxation, 2 runs (12 atoms): 16 s (90 k-points, 2 steps) and 23 s (24 k-points, 7 steps) on 16 vCPUs (Intel Xeon).", "r²SCAN single point with band energies, 3 runs (12 atoms, 24 k-points): from 8 s (bands at 40 k-points) to 20 s (bands at 94 k-points) on 16 vCPUs, summing to 37 s.", "r²SCAN+SOC single point with band energies, 2 runs (12 atoms, 18 k-points): 17 s (bands at 16 k-points) and 18 s (with a search for the band edges over many further k-points) on 16 vCPUs.", "Together these used 32 vCPU-minutes."]}}